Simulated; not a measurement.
{"formula": "Ag2InGaO4", "space_group": "P-3m1", "property": "point defect", "of": {"defect": "In on Ga's site"}, "method": {"name": "DD-RSH-CAM supercell at one k-point, with the atoms held where r²SCAN left them after a search in PBEsol, and corrected for its size", "program": "VASP 6.6.1, with our DFT code for the band gap and the permittivities, and pydefect 0.10.1 for the correction", "known_error": "This sort of defect wasn't checked systematically, but donors' levels deeper than 0.1 eV were 0.4 eV from measured ones on average, and anion vacancies' 0.2 eV."}, "notes": ["Charges from +2 to −2 were calculated, in a supercell of 96 atoms whose images lie 10.8 Å apart. There, at one mean-value k-point, away from Γ, VASP relaxed 14 defect structures with PBEsol, and then, with r²SCAN, the best at each charge that the defect held. A relaxation stops, often at its first step in the second functional, once it is predicted to gain under 4 meV more in the first or 8 meV in the second, and that gain is counted. One that runs out of steps may have up to 50 meV left. The size correction (after Kumagai and Oba) uses a static permittivity of 7.8 to 11.2 by axis.", "An electron that might trap itself beside it wasn't sought. Only the nearest neighbours are listed, so longer bonds may be left out.", "In our tests on nine oxides of Zn, Cd or main-group metals, DD-RSH-CAM's gap was always wider than the measured one, by 0.7 eV on average. So this gap may be too wide, and levels may lie nearer one edge or both than is given.", "The remaining notes are on the crystal's structure and ground state.", "r²SCAN puts Cu's and Ag's filled d levels too high, so such a compound's gap is typically 0.8 to 1.5 eV too narrow, and can close."], "structure": {"cell": {"a": 3.129, "c": 12.581}, "sites": [["Ag", "2d", "1/3", "2/3", 0.2575], ["In", "1a", 0, 0, 0], ["Ga", "1b", 0, 0, 0.5], ["O", "2d", "1/3", "2/3", 0.0915], ["O", "2d", "1/3", "2/3", 0.4242]], "relaxed_in": "r²SCAN", "starting_structure": "a calculated one from the Open Quantum Materials Database"}, "values": {"host_band_gap_eV": 2.41, "stable_charges": [0], "transition_levels": []}, "ground_state": {"method": "r²SCAN", "program": "our DFT code", "energy_above_hull_meV_per_atom": 49, "magnetic_order": "none"}, "notes_on_the_results": {"notes": ["VASP then ran DD-RSH-CAM on one of the defect's structures and on the perfect cell, with the atoms held. Those are the states that were stable in r²SCAN or might become so, and the hybrid hasn't tested any other charge. The valence-band top is the perfect cell's highest level, moved by r²SCAN's step from its k-point to the true top, and the gap of 2.4 eV is DD-RSH-CAM's by our DFT code. DD-RSH-CAM's share of exact exchange falls from 100% at short range to 19% at long range, which is the inverse of the crystal's electronic permittivity, and is half way between at 0.3 Å.", "The defect is neutral at every Fermi level, with no level found in the gap. No positive state was found to be stable in the gap. No negative state was found to be stable in the gap.", "Counting from the valence-band top, the study from r²SCAN's energies, in HSE06's gap of 1.8 eV, has no level in the gap.", "At a charge of 0, it has 6 O at 2.18 Å, where Ga had 6 O at 2.04 Å."]}, "run_times": {"this_property": ["Our DFT code, r²SCAN DFPT permittivity and Born charges with their ground state (8 atoms, 225 k-points, further k-points of its own for the field's response): 25 s on 16 vCPUs (Intel Xeon).", "Our DFT code, RPA@r²SCAN dielectric matrix at one q-point with its ground state (8 atoms, 9 k-points, 957 empty bands, 150 eV screening cutoff): 11 s on 16 vCPUs (AMD EPYC).", "Our DFT code, DD-RSH-CAM single point (8 atoms, 225 k-points): 40 s on 16 vCPUs (AMD EPYC).", "Our DFT code, DD-RSH-CAM's screened stand-in single point with band energies (8 atoms, 225 k-points, bands at 2 k-points): 57 s on 16 vCPUs (AMD EPYC).", "Our DFT code, r²SCAN single point (8 atoms, 144 k-points): 5 s on 4 vCPUs (Intel Xeon 6975P-C).", "Our DFT code, HSE06 single point with band energies (8 atoms, 225 k-points, bands at 2 k-points): 49 s on 16 vCPUs (AMD EPYC).", "Our DFT code, r²SCAN single point with band energies (8 atoms, 225 k-points, bands at 4 k-points): 5 s on 4 vCPUs (Intel Xeon).", "Our DFT code, r²SCAN DFPT Γ-point phonons, permittivity and Born charges with their ground state (8 atoms, 225 k-points, further k-points of its own for the field's response): 2.6 min on 4 vCPUs (Intel Xeon Platinum 8488C).", "pydefect, finite-size charge corrections, 11 runs: 2 to 3 s each on 4 vCPUs, summing to 28 s.", "Its runs, timed or not, include those on the perfect crystal, and the semilocal search for the defect's structures."]}}